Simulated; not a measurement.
{"formula": "PtCrTaO6", "space_group": "P4_2nm", "property": "magnetic ground state among collinear orders", "method": {"name": "r²SCAN+U (U = 1 eV on Cr)", "program": "dft", "known_error": "On oxides and halides with a U in our tests, it told rightly whether a magnet has a net moment or is an antiferromagnet in 158 of 184, missed measured ordered moments by 0.3 μB on average, and gave an order to 10 of 11 that really have none."}, "notes": ["The moments are spins alone, and a site's is that within a sphere whose radius is about 0.4 of its atom's shortest bond.", "The values with spin–orbit coupling rest on a further run, with no atom moved and the spins started along c. All the others leave it out.", "In our tests on oxides, the gap in r²SCAN with a U missed measured ones by 0.5 eV on average, and was about as often too wide as too narrow."], "caution": "Some of these results are doubtful; see the notes after them.", "values": {"magnetic_order": "antiferromagnetic", "kind_of_order_is_decided_in_this_method": true, "net_moment_μB_per_formula_unit": 0.0, "site_moments_μB": {"Cr": [2.4, -2.4]}, "with_spin_orbit": {"sizes_of_spin_moments_μB": {"Cr": 2.4}}, "without_it_on_the_same_k_points": {"sizes_of_spin_moments_μB": {"Cr": 2.4}}, "list_of_orders": [{"order": "the ground state's order (spins opposed in half of the Cr–Cr pairs at 4.62 Å and half at 5.64 Å)", "energy_meV_per_magnetic_atom": -6.8}, {"order": "spins opposed in none of the Cr–Cr pairs at 4.62 Å and all at 5.64 Å", "energy_meV_per_magnetic_atom": -4.0}, {"order": "spins opposed in all of the Cr–Cr pairs at 4.62 Å and half at 5.64 Å", "energy_meV_per_magnetic_atom": -3.0}, {"order": "spins opposed in none of the Cr–Cr pairs at 4.62 Å and half at 5.64 Å", "energy_meV_per_magnetic_atom": -2.1}, {"order": "parallel spins", "energy_meV_per_magnetic_atom": 0}]}, "structure": {"cell": {"a": 4.622, "c": 9.184}, "sites": [["Pt", "2a", 0, 0, 0], ["Cr", "2a", 0, 0, 0.3341], ["Ta", "2a", 0, 0, 0.6657], ["O", "4c", 0.1934, 0.1934, 0.1695], ["O", "4c", 0.1952, 0.1952, 0.5031], ["O", "4c", 0.1972, 0.1972, 0.8291]], "relaxed_in": "r²SCAN+U (U = 1 eV on Cr)", "starting_structure": "a calculated one from the Alexandria database"}, "ground_state": {"method": "r²SCAN+U", "program": "dft", "energy_above_hull_meV_per_atom": 13}, "notes_on_the_results": {"notes": ["By their coarse meshes of k-points, the list's energies can be several meV off.", "Spins are opposed in half of the Cr–Cr pairs at 4.62 Å and in half at 5.64 Å. The spins form (100) layers 2.3 Å apart, two up and two down.", "This is the lowest state found from eight collinear starts. The list's distances and energies, per Cr, are from rougher runs with fewer k-points, on the structure relaxed from parallel spins. With the full k-points, and relaxed only where that promised a gain, this state lies 6.8 meV per Cr below parallel spins. The list leaves out the state without moments, which lies at +2614."]}}